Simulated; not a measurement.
{"formula": "CaZrCu4Al2", "space_group": "P-6m2", "property": "relaxed structure and formation energy", "method": {"name": "r²SCAN", "program": "dft", "known_error": "On alloys and other crystals with few anions or none in our tests, it missed measured formation enthalpies by 0.05 eV per atom and volumes by 1.5% on average. Its competing phases and elements may have used any of our builds. Put on one zero, their energies agreed within 0.13 meV per atom in nine of ten, but about one magnetic run in fifty ended in another state."}, "notes": ["A learned potential took the relaxation's first steps, and DFT finished it. No distortion of lower symmetry was looked for, except any that an order of spins or orbitals brings, so the crystal may be unstable against one.", "The hull is built from a list of measured and predicted phases of these elements, in the same method. Most of those were relaxed by a learned potential and then loosely by DFT, which in a few left the potential's cell as it was.", "In our tests the cohesive energies of 22 transition metals missed by 0.4 eV per atom on average, and a compound carries its elements' errors in proportion.", "The states at the Fermi level are averaged over about 0.1 eV.", "A label such as Cu1 counts that element's sites, in the structure's order.", "Our list of phases has no other structure of this formula, so none was compared."], "values": {"formation_energy_eV_per_atom": -0.293, "energy_above_hull_meV_per_atom": 53, "cohesive_energy_eV_per_atom": 4.11, "band_gap_eV": 0.0, "states_at_fermi_level_per_eV_per_atom": 0.46, "unenhanced_sommerfeld_coefficient_mJ_per_K2_per_mol_of_atoms": 1.08, "density_g_per_cm3": 5.48, "volume_Å3_per_atom": 16.65, "magnetic_order": "none", "dimensions_of_bonding": 3, "is_polar": false, "nearest_neighbours_Å": {"Cu–Al": 2.5, "Zr–Cu": 2.63, "Ca–Cu": 2.93}, "neighbours": {"Ca": "8 Cu (2 at 2.93 and 6 at 2.95 Å) and 6 Al at 3.47 Å", "Zr": "8 Cu (2 at 2.63 and 6 at 2.79 Å) and 6 Al at 3.05 Å", "Cu1": "3 Al at 2.50 Å, 4 Cu (1 at 2.67 and 3 at 2.77 Å), 3 Zr at 2.79 Å and 1 Ca at 2.93 Å", "Cu2": "3 Al at 2.58 Å, 1 Zr at 2.63 Å, 4 Cu (3 at 2.77 and 1 at 3.29 Å) and 3 Ca at 2.95 Å", "Al": "6 Cu (3 at 2.50 and 3 at 2.58 Å), 3 Zr at 3.05 Å and 3 Ca at 3.47 Å"}, "shortest_distances_of_other_pairs_Å": {"Al–Al": 3.63}, "lowest_mixture_of_other_formulas": [{"formula": "Zr6Cu16Al7", "space_group": "Fm-3m", "share_of_atoms": 0.533, "formation_energy_eV_per_atom": -0.39, "structure_is_from": "the Materials Project"}, {"formula": "Ca3Cu4Al2", "space_group": "C2/m", "share_of_atoms": 0.232, "formation_energy_eV_per_atom": -0.261, "structure_is_from": "Alexandria"}, {"formula": "CaCu2Al", "space_group": "P6_3/mmc", "share_of_atoms": 0.191, "formation_energy_eV_per_atom": -0.279, "structure_is_from": "Alexandria"}, {"formula": "Zr2CuAl3", "space_group": "R-3m", "share_of_atoms": 0.044, "formation_energy_eV_per_atom": -0.569, "structure_is_by_analogy": true}], "energy_above_that_mixture_meV_per_atom": 53}, "structure": {"cell": {"a": 4.244, "c": 8.537}, "sites": [["Ca", "1a", 0, 0, 0], ["Zr", "1d", "1/3", "2/3", 0.5], ["Cu", "2g", 0, 0, 0.3435], ["Cu", "2h", "1/3", "2/3", 0.1924], ["Al", "2i", "2/3", "1/3", 0.2876]], "relaxed_in": "r²SCAN", "before_relaxation": {"source": "a calculated one from the Open Quantum Materials Database", "space_group": "P-6m2", "cell": {"a": 4.284, "c": 8.387}, "sites": [["Ca", "1a", 0, 0, 0], ["Zr", "1d", "1/3", "2/3", 0.5], ["Cu", "2g", 0, 0, 0.3428], ["Cu", "2h", "1/3", "2/3", 0.1815], ["Al", "2i", "2/3", "1/3", 0.2843]]}}, "notes_on_the_results": {"notes": ["The formation energy is relative to fcc Ca, ω-Zr (lower in r²SCAN than its usual form), fcc Cu and fcc Al.", "Weak moments appear on a coarse mesh of k-points, but the finest leaves only a net 0.19 μB in its cell of 8 atoms, which counts as a trace."]}, "run_times": {"relaxation_and_ground_state": ["The learned potential PET-MAD, first guess at the structure, which DFT may not use (8 atoms): 13 s on 4 vCPUs (AMD EPYC).", "r²SCAN single point, 5 runs (8 atoms): from 10 s (324 k-points, light settings) to 53 s (864 k-points, spin-polarised) on 4 vCPUs (AMD EPYC), summing to 1.9 min.", "r²SCAN relaxation, 2 runs (8 atoms, spin-polarised, 5 steps): 21 s (405 k-points) and 36 s (864 k-points) on 16 vCPUs (AMD EPYC).", "r²SCAN single point with band energies (8 atoms, 405 k-points, bands at 158 k-points): 27 s on 4 vCPUs (AMD EPYC).", "Together these used 26 vCPU-minutes."]}}